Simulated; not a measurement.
{"formula": "Fe14ZnGa", "space_group": "Cmmm", "property": "orbital make-up of the electronic states", "method": {"name": "r²SCAN, with Löwdin's projections of the states", "program": "our DFT code", "known_error": "In our tests on 61 crystals, our DFT code and VASP agreed within 0.05 eV on a centre and 1 point on a share nine times in ten, but another choice of orbitals often changes a share by 10 to 60% of itself, and typically moves a centre by 0.1 eV, or by 0.3 for an early metal's d and 0.7 for a metal's p."}, "notes": ["Our DFT code projects the states on free atoms' orbitals, made orthogonal by Löwdin's method, and our own script averages over energy, so counts and shares are approximate.", "A shell's centre is the mean energy of the middle 80% of its filled states, over all its element's atoms, and its marks are the means around their 10% and 90% points. Its count includes its share of the bonds, so a formally empty shell has one too.", "In our tests against measurement (in arXiv:1505.05245 and arXiv:2007.11150), r²SCAN put the d states of Zn and Cd 1.6 to 3.2 eV too high.", "Energies are from the Fermi level, and states are counted down to −12 eV, or −17 for Zn 3d, Ga 4s and Ga 4p. A shell may have gaps between its marks, so its centre is a mean and needn't be a level. Weight in a distant band can pull a mark far out, and the centre too.", "Densities of states are of both spins, and are converged to about 5%, except beside narrow peaks and in dips. Those at the Fermi level are averaged over about 0.1 eV, so beside a steep edge they take in its tail.", "The rest of the states lies in shells that aren't named, such as most elements' outer s, or in no orbital, as between the atoms. Most metals' empty p shells aren't projected on, so their neighbours' counts and shares take in part of that weight.", "The remaining notes are on the crystal's structure and ground state.", "r²SCAN puts the magnetic metals Cr, Fe and Co too low in energy beside many of their compounds, so one that has been made can seem unstable, most of all where that element is among its competing phases.", "r²SCAN can give a metal moments that are too large, or that the real one lacks, and can choose the wrong order."], "structure": {"cell": {"a": 5.883, "b": 8.06, "c": 8.05}, "sites": [["Fe", "2a", 0, 0, 0], ["Fe", "2b", 0.5, 0, 0], ["Fe", "4e", 0.25, 0.25, 0], ["Fe", "4f", 0.25, 0.25, 0.5], ["Fe", "8n", 0, 0.249, 0.2527], ["Fe", "8o", 0.2516, 0, 0.2446], ["Zn", "2c", 0.5, 0, 0.5], ["Ga", "2d", 0, 0, 0.5]], "relaxed_in": "r²SCAN", "starting_structure": "a calculated one from the Alexandria database"}, "values": {"filled_shells": {"Fe 3d": {"electrons_per_atom": 6.8, "centre_eV": -2.41, "lower_mark_eV": -4.5, "upper_mark_eV": -0.8}, "Zn 3d": {"electrons_per_atom": 9.9, "centre_eV": -7.58, "lower_mark_eV": -7.7, "upper_mark_eV": -7.0}, "Ga 4s": {"electrons_per_atom": 1.3, "centre_eV": -7.7, "lower_mark_eV": -9.7, "upper_mark_eV": -2.9}, "Ga 4p": {"electrons_per_atom": 3.0, "centre_eV": -3.96, "lower_mark_eV": -7.0, "upper_mark_eV": -1.1}}, "states_at_the_fermi_level_per_eV_per_atom": 0.49, "mean_states_per_eV_per_atom_in_ranges_from_the_fermi_level": {"−1.5 to 0 eV": 1.24, "−0.3 to 0 eV": 0.67, "0 to 0.3 eV": 0.47, "0 to 1.5 eV": 0.52}, "shares_at_the_fermi_level_percent": {"Fe 3d": 81, "Ga 4p": 3, "Ga 4s": 1, "the rest": 15}, "states_at_the_fermi_level_per_eV_per_atom_of_its_element": {"Fe 3d": 0.46, "Zn 3d": 0.013, "Ga 4s": 0.049, "Ga 4p": 0.25}}, "ground_state": {"method": "r²SCAN", "program": "our DFT code", "energy_above_hull_meV_per_atom": 15, "magnetic_order": "ferromagnetic"}, "notes_on_the_results": {"notes": ["Within 1.5 eV of the Fermi level the density of states, per eV and atom and averaged over about 0.1 eV, is highest (1.70) at −1.35 eV. Within 1.5 eV of the Fermi level it is lowest (0.43) at +0.65 eV."]}, "run_times": {"this_property": ["Our DFT code, r²SCAN single point with density of states (16 atoms, 320 k-points, 1,568-point k-mesh for the density of states, spin-polarised): 2.3 min on 16 vCPUs (AMD EPYC)."]}}